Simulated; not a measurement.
{"formula": "NdNiGe3", "space_group": "Cmmm", "property": "surface energy and work function", "of": {"face": "(0 1 0)", "termination": "2 Ge, with Ni at 1.12 Å beneath it as cut"}, "method": {"name": "r²SCAN on a slab", "program": "our DFT code", "known_error": "In our r²SCAN tests, work functions were 0.2 eV too low on average and up to 0.7 (37 faces of 16 crystals), and five elements' mean surface energies within 21% of measurement; compounds' are untested."}, "notes": ["The surface stress is rough: in our test on one face of a metal, it went from 0.8 to 1.9 N/m with the mesh and the thickness.", "The cut breaks 11.6 Ge–Ge (2.46 Å) bonds per nm², for the two new faces together.", "The slab is bare and stoichiometric. A learned potential (PET-OMat) chose its cut and starting positions, from which r²SCAN relaxed it. A reconstruction may have been missed, and no other thickness was tried.", "The remaining notes are on the crystal's structure and ground state.", "Nd is calculated as trivalent, with its 4f electrons held in the core, so their moment and levels are left out. Its PAW file is pslibrary's, regenerated with an added f projector that was set by agreement with VASP."], "caution": "The crystal's structure or ground state is in some doubt; see the notes after the results.", "values": {"surface_energy_J_per_m2": 1.74, "work_function_eV": 5.21, "tensile_surface_stress_averaged_over_directions_N_per_m": 1.3, "outer_atoms_move_out_from_slab_middle_A": {"Ge": {"least": 0.05, "greatest": 0.2}}}, "structure": {"cell": {"a": 4.131, "b": 21.706, "c": 4.167}, "sites": [["Nd", "4i", 0, 0.1682, 0], ["Ni", "4j", 0, 0.3917, 0.5], ["Ge", "4i", 0, 0.4433, 0], ["Ge", "4j", 0, 0.0567, 0.5], ["Ge", "4j", 0, 0.2842, 0.5]], "relaxed_in": "r²SCAN", "starting_structure": "a calculated one from the Materials Project", "slab": {"atoms": 10, "thickness_A": 10.9, "surface_cell": {"a": 4.13, "b": 4.17, "gamma": 90.0}}}, "ground_state": {"method": "r²SCAN", "program": "our DFT code", "energy_above_hull_meV_per_atom": 2, "magnetic_order_without_4f_moments": "none"}, "notes_on_the_results": {"notes": ["The remaining notes are on the crystal's structure and ground state.", "Learned potentials relaxed some other structures of this formula and put them higher, and DFT didn't calculate them, so one may still be lower."]}, "run_times": {"this_property": ["The learned potential PET-OMat, first guess at the structure, which DFT may not use (10 atoms): 12 s on 4 vCPUs (AMD EPYC).", "The learned potential PET-OMat, screening and relaxations of candidate slabs, 3 runs (at most 112 atoms): from 29 s (1 face) to 2.8 min (14 faces) on 16 vCPUs (AMD EPYC), summing to 4.0 min.", "Our DFT code, r²SCAN relaxation in a fixed cell, 3 runs (cell with vacuum): from 9 s (10 atoms, 81 k-points, 3 steps) to 3.1 min (40 atoms, 28 k-points, 6 steps) on 16 vCPUs (Intel Xeon), summing to 6.2 min.", "Our DFT code, r²SCAN single point, 4 runs: from 32 s (10 atoms, 1,120 k-points) to 2.6 min (30 atoms, 70 k-points, cell with vacuum) on 16 vCPUs (Intel Xeon), summing to 5.9 min.", "Our DFT code, r²SCAN single point, 2 runs (10 atoms): 79 s (1,092 k-points) and 85 s (182 k-points, cell with vacuum) on 4 vCPUs (Intel Xeon).", "Together these used 4.5 vCPU-hours.", "These runs were for 3 cuts of its faces together."]}}